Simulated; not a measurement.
{"defect": "a dangling bond on Ga, backed by two As and one O", "passivant": "F", "place": "0.3 Å into the In₀.₅Ga₀.₅As from interface 2, the lower cation-terminated (001) face of In₀.₅Ga₀.₅As under Al₂O₃", "stack": "Al₂O₃ on cation-terminated In₀.₅Ga₀.₅As(001)", "series": ["one dangling bond's passivants (at H122, a dangling bond on Ga, backed by two As and one O) in a stack of Al₂O₃ on cation-terminated In₀.₅Ga₀.₅As(001), by the passivant", "F on the dangling bonds in a stack of Al₂O₃ on cation-terminated In₀.₅Ga₀.₅As(001)"], "model": "The clean cell has 262 atoms and is 11.8 × 11.7 Å in the plane. It repeats 19 Å of In₀.₅Ga₀.₅As and 13 Å of amorphous Al₂O₃, with no vacuum. The cell is a periodic stack of 19 Å of In₀.₅Ga₀.₅As(001), at its own r²SCAN lattice in the plane, and 13 Å of amorphous Al₂O₃, of about 3.2 g/cm³. The alloy is ordered, with In and Ga in alternate planes that are normal to the interface. The channel's two faces have 19 In–O, 14 Ga–O and 2 Ga–H bonds. The film has just enough oxygen to close every shell. The learned potentials NEP89 and PET-MAD melted the film and cooled it over about 140 ps, with restraints that kept the faces' chosen bonds, the layers and a small dipole, and kept it from crystallising. It was chosen from several such quenches for a clean gap and a weak field in the channel, in r²SCAN. r²SCAN made and undid 12 defects in it, to let it settle, and relaxed its atoms and its period. A real interface has many local structures, and this is only one model. The disorder of so small a cell leaves a built-in field of about 0.5 V/nm in the film, in HSE06, which shifts its levels with depth.", "method": "Plane-wave PAW DFT in our DFT code, with waves that fade out about a cutoff of 510 eV and end at 561, the one k-point (¼, ¼, ¼) and 0.01 eV of Gaussian smearing. The meta-GGA r²SCAN and the screened hybrid HSE06 each relaxed all the atoms, at a fixed lattice. The learned potential PET-MAD, which knows no charge, relaxed 11 starts of the bare defect and 42 with the passivant, and proposed their forms. Rough neutral single points, and then the relaxed states' orbitals, suggested which charges could be stable with the Fermi level between about -1.6 and 2.5 eV on HSE06's scale below. No charge past ±4 was tried, nor past ±2 in a cell that differs from the clean one only by an O atom or an added H. r²SCAN relaxed the likeliest forms, and any that were built by rule, with the charge +1, 0 or −1 when bare and 0 with the passivant. In each charge that the passivated one held, it also relaxed any new form among the lowest two that another learned potential found from those forms and 32 or more distortions. For the passivated defect that search had two rounds, whose starts and forms are counted together, repeats included. The second had more and other distortions, and handed up to twice as many forms to r²SCAN. HSE06 relaxed the lowest of them, and further starts. Each charge's lowest state was then solved again with a free spin and a search for lower electronic states. A charge counts only if it stays at the defect, and its periodic images are removed by this study's own solution of Komsa and Pasquarello's model for layered dielectrics. The single points are only of the charges that HSE06 holds. So small a cell can't show a shallow level. A layer's band edges are calculated apart, in the same functional on a k-mesh, and lined up by the potential at its inner atoms. They are the bulk material's, and lack a thin layer's confinement, though a monolayer's are those of the lone sheet. A crystal's have r²SCAN's shift from spin–orbit coupling, which nothing else has, and a glass's lie in the tails of its bands. No energy has vibrations or temperature.", "known_errors": "Against 10 measured activation energies of H₂'s reaction with dangling bonds and of the H's loss, with zero-point terms, HSE06 was 0.35 eV off on average (16% of their size). That missed our marks, but beat predicting no change between like cases. The others' mean misses were: HISS 0.36 eV (17%), r²SCAN 0.39 eV (18%). At the Si and Ge of a channel, its barriers counted from H₂ in the gas were on average 0.33 eV too low (21%), and its energies to free an H atom 0.48 eV too high (18%). Some of the measured barriers count from H₂ dissolved in the oxide, which could move that first error by 0.1 eV (6%) either way. Those are all in Si, SiGe, SiC or SiO₂, and no other material's, passivant's or step's energy was checked. r²SCAN's anharmonic X–H stretches were on average 2.6% from 12 measured ones, some of them on free surfaces. That failed our check, as it did no better between like cases than predicting no change. Against 10 measured levels of dangling bonds at Si and SiC under SiO₂, HSE06 was 0.58 eV off on average (28% of the gap). That failed our check, as it did no better between like cases than predicting no change. On Si its +1/0 levels were on average 0.31 eV too low (28%), and its 0/−1 levels 0.13 eV too high (12%). On SiC those of a C adatom over a second-layer C, which may not be the measured centre, were 2.01 eV too high (62%). Against 46 measured levels of main-group defects in bulk crystals, placed in the middle of such stacks' channels, HSE06 gave a value for 43, and was 0.13 eV off on average (7% of the gap). That missed our marks, but beat predicting no change between like cases. Against 24 measured levels of transition metals placed likewise, HSE06 was 0.18 eV off on average (13% of the gap). That passed our check. Against 9 measured levels in insulators, which are less surely assigned, HSE06 gave a value for 7, and was 0.54 eV off on average (8% of the insulator's calculated gap), mostly too low. That missed our marks, but beat predicting no change between like cases. Against 36 measured valence offsets at insulators, HSE06 was 0.73 eV off on average (36% of their size), mostly too low. That missed our marks, but beat predicting no change between like cases. HSE06's isotropic hyperfine couplings were a median of 22% from 9 measured ones. That missed our marks, but beat predicting no change between like cases. This stack's HSE06 barrier for holes from In₀.₅Ga₀.₅As into amorphous Al₂O₃, as a mean over its interfaces, is 0.50 eV (19%) under one laboratory's measurement. This stack's HSE06 barrier for electrons from the valence edge of In₀.₅Ga₀.₅As into amorphous Al₂O₃, as a mean over its interfaces, is 0.08 eV (2%) under the median of 2 laboratories' measurements. A 4×4 k-mesh moved r²SCAN's formation energies of seven defects by up to 0.03 eV (about 1%) in a stack on Si that is 12 Å wide, and a Si vacancy's by 0.18 eV (about 5%) in one of 11 Å. The search for forms had one round unless the method says two, and it can miss a lower one, above all in a glass. After one round, a harder search put some charge over 0.1 eV lower in r²SCAN in 18 of 70 random defects, by 0.55 eV on average (19% of those formation energies) and up to 1.3. After two, a third round did so in 8 of 50 others, by 0.47 eV on average (23% of those formation energies) and up to 1.0. A state with fewer than two unpaired electrons had our DFT code's light search for lower electronic states, and its standard one lowered none of 180 such states. In 139 defects, VASP's r²SCAN levels on the same structures differed by 0.02 eV on average (0.8% of the first layer's HSE06 gap). In 73 cases drawn at random, a wider search from another seed found a passivated form over 0.1 eV lower in r²SCAN for 21, by up to 3.44 eV (74% of its binding energy). In 69 cases, VASP's r²SCAN binding energy on the same structures differed by 0.03 eV on average (0.5%).", "notes": ["The stack was built round an H atom at this site, so a larger passivant may have less room than one that was there as the insulator grew.", "In each charge the search preferred forms in which the passivant stays as a cap on that atom. One with other bonds can be lower.", "In HSE06 the passivant isn't only a cap, as it also bonds to other atoms: in charge 0, Al258. Such a charge's energies aren't those of one bond.", "The lone interstitial: In HSE06's charge +1 it brings the new bonds As57–F263 and Ga66–F263. In HSE06's charge −1 it brings the new bond Ga66–F263.", "Bare: In charge −1 it lies 0.8 Å into the amorphous Al₂O₃ from interface 2, the lower cation-terminated (001) face of In₀.₅Ga₀.₅As under Al₂O₃.", "Bare: At a level outside the gap of In₀.₅Ga₀.₅As, one of the two charges would in time give its carrier to those bands. It stays at the defect here, since this thin cell's gap is wider or its own atoms hold it.", "With the passivant: No other charge was run, as no form had an orbital at the defect that could take one in that range. This cell can't show a shallow level."], "conventions": "Edges, levels and orbitals count from each functional's own valence edge of In₀.₅Ga₀.₅As, where that layer comes nearest to the bare defect, though a lone interstitial inside that layer counts from the edge at its own place. A built-in field makes that edge vary with depth, which moves any energy that changes the charge. A binding energy is what it takes to remove the passivant, and a reaction energy is negative where passivation gives energy off. An energy at an edge or at mid-gap has the Fermi level there in In₀.₅Ga₀.₅As, and each defect in its lowest held charge. Atoms keep their numbers in the clean stack, added ones follow those, and z runs across the layers. Each near atom is at its periodic image nearest the defect, so a bond may cross the cell's edge. An IAO charge is an atom's charge in our DFT code's intrinsic atomic orbitals.", "band_edges_eV": {"HSE06": {"In₀.₅Ga₀.₅As": {"valence": 0.0, "conduction": 0.52}, "amorphous Al₂O₃": {"valence": -1.93, "conduction": 3.51}}, "HISS": {"In₀.₅Ga₀.₅As": {"valence": 0.0, "conduction": 0.84}, "amorphous Al₂O₃": {"valence": -2.41, "conduction": 4.09}}, "TASK": {"In₀.₅Ga₀.₅As": {"valence": 0.0, "conduction": 0.83}, "amorphous Al₂O₃": {"valence": -1.45, "conduction": 4.66}}, "r²SCAN": {"In₀.₅Ga₀.₅As": {"valence": 0.0, "conduction": 0.19}, "amorphous Al₂O₃": {"valence": -1.32, "conduction": 3.05}}, "G₀W₀ from HSE06, in the bulk crystal, on HSE06's scale, with no like correction to the defect's levels": {"known_error": "G₀W₀'s edges aren't shown to be better than the hybrids'. It has no vertex terms or vibrations, its gap of Si is 1.41 eV, or 26% over the 1.12 measured at room temperature, and a start from r²SCAN made seven crystals' gaps 6 to 15% narrower.", "In₀.₅Ga₀.₅As": {"valence": -0.53, "conduction": 0.14}}}, "binding_energy_eV": {"against a free F atom": {"with both in charge 0": {"HSE06": 5.38, "HISS": 5.58, "r²SCAN": 5.58}, "at the valence edge": {"HSE06": 4.21, "HISS": 4.19, "r²SCAN": 4.71}, "at mid-gap": {"HSE06": 4.46, "HISS": 4.61, "r²SCAN": 4.81}, "at the conduction edge": {"HSE06": 4.72, "HISS": 5.03, "r²SCAN": 4.91}}, "against interstitial F, as found at one place 6.6 Å into the In₀.₅Ga₀.₅As": {"at the valence edge, where HSE06 gives that the charge +1": {"HSE06": 1.59, "r²SCAN": 1.67}, "at mid-gap, where HSE06 gives that the charge −1": {"HSE06": 1.74, "r²SCAN": 1.67}, "at the conduction edge, where HSE06 gives that the charge −1": {"HSE06": 1.74, "r²SCAN": 1.67}}}, "reaction_energy_at_mid-gap_eV": {"exchanging atoms with F₂ molecules": {"HSE06": -3.69, "HISS": -3.96, "r²SCAN": -3.96}, "from HF, giving off 1/2 H₂": {"HSE06": -0.78, "HISS": -0.92, "r²SCAN": -1.14}}, "effect on the gap of In₀.₅Ga₀.₅As": {"bare, it has the charge +1 across the gap, as a fixed charge or an ionised donor; with the passivant, it is neutral across the gap": ["HSE06", "HISS", "r²SCAN"]}, "lowest_held_charges_as_the_Fermi_level_rises_through_that_gap": {"bare": {"HSE06": ["+1"], "HISS": ["+1"], "TASK": ["+1"], "r²SCAN": ["+1"]}, "passivated": {"HSE06": ["0"], "HISS": ["0"], "r²SCAN": ["0"]}}, "charge_transition_levels_eV": {"bare": {"+1/0, which are never the lowest together in HSE06": {"HSE06": 1.17, "HISS": 1.4, "TASK": 1.05, "r²SCAN": 0.87}, "+1/−1": {"HSE06": 1.04, "HISS": 1.29, "TASK": 1.03, "r²SCAN": 0.78}, "0/−1, which are never the lowest together in HSE06": {"HSE06": 0.91, "HISS": 1.18, "TASK": 1.01, "r²SCAN": 0.69}}, "passivated": "No deep level was found."}, "agreement_of_the_functionals": {"spread_of_the_binding_energy_at_mid-gap": "0.35 eV, or 8% of HSE06's binding energy", "all_give_the_reaction_with_the_elements_one_sign": true, "all_give_one_effect_on_the_gap": true}, "bare_at_mid-gap_in_HSE06": [{"charge": "+1", "net_spin_moment_mu_B": 0, "atoms": [{"atom": "Ga2", "bonds_angstrom": {"O118": 1.803, "As9": 2.421, "As10": 2.498}, "bond_angles_degrees": [106.8, 119.2, 129.4], "iao_charge": 0.62, "iao_charge_in_the_clean_stack": 0.48}], "largest_move_of_a_host_atom_angstrom": {"within 5 Å": 0.54, "beyond": 0.13}, "included_correction_for_periodic_images_eV": 0.05}], "passivated_in_HSE06": [{"charge": "0", "net_spin_moment_mu_B": 0, "atoms": [{"atom": "F263", "bonds_angstrom": {"Ga2": 1.866, "Al258": 2.105}, "bond_angles_degrees": [120.3], "iao_charge": -0.5}, {"atom": "Ga2", "bonds_angstrom": {"O118": 1.836, "F263": 1.866, "As9": 2.449, "As10": 2.538}, "bond_angles_degrees": [99.5, 101.7, 102.4, 113.4, 115.8, 122.7], "iao_charge": 0.75, "iao_charge_in_the_clean_stack": 0.48}], "new_bonds_angstrom": {"Ga2–F263": 1.87, "Al258–F263": 2.1}, "largest_move_of_a_host_atom_angstrom": {"within 5 Å": 0.19, "beyond": 0.08}, "included_correction_for_periodic_images_eV": -0.01, "near_atoms_angstrom": {"Ga2": [-0.52, 0.52, 0.58], "F263": [0.52, -0.52, -0.58], "O118": [-2.03, 1.26, -0.16], "O121": [-1.84, -1.24, -1.32], "Al258": [-0.32, -1.32, -2.33], "As9": [-1.48, -1.16, 2.08], "As10": [1.31, 1.91, 1.66], "O249": [-0.34, 0.51, -2.98], "Al197": [-2.89, 0.17, -1.22], "O262": [1.48, -1.25, -2.87], "In1": [-2.62, -2.67, 0.22], "O236": [0.28, -3.16, -2.04], "Al142": [1.39, 0.33, -3.52], "In5": [3.02, -2.71, 0.61], "O153": [2.79, 1.28, -2.77], "O125": [3.03, -3.05, -1.42], "In17": [-3.08, 0.43, 3.35], "Al190": [1.94, -2.97, -2.9], "Ga20": [-0.01, 3.27, 3.34]}}], "run_times": ["r²SCAN relaxation in our DFT code, 33 runs (261 to 263 atoms): 120 to 2,085 s each on 16 vCPUs (AMD EPYC, AMD EPYC 9755, AMD EPYC 9R45, Intel Xeon).", "search of the defect's forms with the learned potential PET-MAD, 5 runs (261 to 263 atoms): 159 to 327 s each on 16 vCPUs (AMD EPYC, Intel Xeon).", "r²SCAN single point with a search for lower states in our DFT code, 8 runs (261 to 263 atoms): 112 to 438 s each on 32 vCPUs (AMD EPYC, AMD EPYC 9755, Intel Xeon).", "r²SCAN rough single points on the proposed forms in our DFT code, 8 runs (261 to 263 atoms): 158 to 401 s each on 16 vCPUs (AMD EPYC, Intel Xeon).", "HSE06 relaxation in our DFT code, 6 runs (262 to 263 atoms): 330 to 843 s each on 32 vCPUs (AMD EPYC, AMD EPYC 9755, Intel Xeon).", "HSE06 single point with a search for lower states in our DFT code, 4 runs (261 to 262 atoms): 53 to 74 s each on one H200.", "HSE06 relaxation in our DFT code, 4 runs (261 atoms): 25 to 47 s each on one H200.", "HISS single point with a search for lower states in our DFT code, 3 runs (261 atoms): 65 to 90 s each on one H200.", "HISS single point with a search for lower states in our DFT code, 2 runs (262 atoms): 70 to 74 s each on one H100.", "TASK single point with a search for lower states in our DFT code, 4 runs (261 to 262 atoms): 115 to 219 s each on 32 vCPUs (AMD EPYC).", "relaxations with a learned potential, and not DFT, 7 runs (262 to 263 atoms): 3 to 13 s each on one shared H100.", "HSE06 single point with a search for lower states in our DFT code, 3 runs (262 to 263 atoms): 1,839 to 2,108 s each on 60 vCPUs (AMD EPYC, Intel Xeon).", "HSE06 relaxation in our DFT code (263 atoms): 82 s on one H100.", "HSE06 single point with a search for lower states in our DFT code (263 atoms): 61 s on one H100.", "r²SCAN relaxation in our DFT code (262 atoms): 15 s on one H100."]}